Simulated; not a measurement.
{"formula": "CaLa3Y3Se8", "space_group": "R-3m", "property": "band gap", "method": {"name": "HSE06, without phonons or spin–orbit coupling", "program": "dft", "known_error": "In our tests HSE06 closed several narrow gaps, of up to 0.3 eV, and an optical one of 0.75 eV. A zero can also be false where the real crystal has a lower symmetry."}, "notes": ["The calculation keeps the crystal's symmetry, so it could miss a gap that needs orbitals or charges to order, or atoms to pair."], "values": {"band_gap_eV": 0.0}, "structure": {"cell": {"a": 8.272, "c": 20.679}, "sites": [["Ca", "3a", 0, 0, 0], ["La", "9d", 0.5, 0, 0.5], ["Y", "9e", 0.5, 0, 0], ["Se", "6c", 0, 0, 0.256], ["Se", "18h", 0.163, 0.837, 0.5875]], "relaxed_in": "r²SCAN+rVV10", "starting_structure": "a calculated one from the Alexandria database"}, "ground_state": {"method": "r²SCAN+rVV10", "program": "dft", "energy_above_hull_meV_per_atom": 19, "band_gap_eV": 0.0, "magnetic_order": "none"}, "run_times": {"this_property": ["HSE06 single point with band energies (15 atoms, 50 k-points, bands at 5 k-points): 72 s on 16 vCPUs (AMD EPYC)."]}}